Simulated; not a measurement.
{"material": "amorphous W₅₀B₃₇Si₈Ta₅", "nominal_atomic_percent": {"B": 37.0, "Si": 8.0, "Ta": 5.0, "W": 50.0}, "how_its_cells_were_made": "The learned potential PET-MAD-S 1.6 cooled 6 melts of about 100 atoms (starting temperature 4500 K) at 120 K/ps, with its pressure corrected to DFT's, to 45% of their starting temperature, and then to 300 K in a few ps. VASP, in r²SCAN at one k-point, without spin, then relaxed each glass's atoms and volume at 0 K. So fast a quench leaves more disorder than a real glass has, and the composition may really crystallise or unmix.", "cell": "Number 6 of 6. One cell's values scatter about the glass's.", "atoms_in_the_cell": {"B": 37, "Si": 8, "Ta": 5, "W": 50}, "structure": {"method": "A learned potential's quench, relaxed in r²SCAN by VASP.", "cubic_cell_side_angstrom": 10.681, "positions_angstrom": {"B": [[1.89, 4.64, 10.33], [3.12, 3.83, 9.32], [3.56, 5.73, 1.83], [9.11, 8.5, 6.54], [5.15, 3.92, 6.56], [1.16, 1.98, 7.91], [5.31, 0.35, 3.17], [9.95, 6.37, 8.89], [8.46, 2.8, 6.68], [0.57, 8.23, 5.04], [1.97, 3.33, 2.71], [5.32, 5.6, 5.85], [1.28, 2.48, 6.32], [3.71, 9.62, 6.96], [7.8, 0.37, 1.13], [3.94, 2.83, 5.21], [5.59, 10.36, 9.58], [2.36, 5.1, 2.98], [3.93, 10.28, 2.45], [7.39, 8.2, 2.67], [4.83, 6.57, 2.61], [8.49, 4.5, 1.06], [9.6, 10.55, 4.37], [4.62, 1.27, 1.49], [3.7, 9.0, 5.2], [1.65, 5.73, 6.09], [0.87, 8.77, 8.22], [10.11, 7.18, 10.59], [10.43, 8.03, 1.65], [8.12, 1.53, 2.34], [1.32, 8.75, 1.91], [6.88, 8.54, 4.86], [1.28, 3.82, 1.12], [4.53, 7.13, 8.49], [9.84, 1.87, 2.69], [9.45, 0.22, 7.99], [5.35, 2.65, 2.44]], "Si": [[1.0, 1.74, 1.75], [5.79, 7.51, 0.29], [7.73, 3.87, 9.86], [8.97, 5.64, 4.46], [5.18, 3.79, 9.64], [5.41, 10.2, 5.23], [10.0, 1.45, 6.43], [10.28, 0.29, 10.11]], "Ta": [[7.66, 6.91, 6.51], [2.01, 9.55, 3.86], [2.27, 7.99, 6.64], [7.77, 10.28, 6.39], [10.4, 4.08, 2.78]], "W": [[1.48, 6.73, 9.15], [6.6, 8.51, 8.85], [6.62, 6.43, 3.84], [7.4, 3.69, 2.84], [7.73, 0.34, 9.4], [8.53, 1.99, 4.46], [9.34, 8.7, 8.7], [3.88, 8.97, 9.47], [3.5, 6.57, 4.62], [6.02, 5.16, 1.09], [3.36, 1.67, 3.3], [5.06, 8.62, 3.45], [0.88, 8.96, 10.43], [6.47, 2.23, 0.58], [2.16, 10.64, 8.42], [1.08, 4.31, 7.91], [3.58, 3.44, 1.03], [7.45, 10.35, 3.38], [2.86, 0.71, 5.78], [4.25, 1.42, 9.87], [5.24, 0.28, 7.6], [8.82, 6.44, 2.08], [1.49, 2.38, 9.98], [3.46, 2.62, 7.39], [6.61, 2.6, 7.93], [5.77, 10.03, 0.97], [8.84, 4.79, 7.83], [4.7, 4.38, 3.65], [2.57, 0.1, 0.83], [3.43, 8.12, 1.38], [7.14, 4.23, 5.6], [0.07, 9.83, 6.33], [5.23, 7.91, 6.52], [1.3, 6.37, 1.31], [6.13, 5.57, 8.21], [7.99, 6.42, 10.07], [2.15, 3.9, 4.87], [8.51, 8.88, 0.77], [10.34, 10.33, 2.08], [10.45, 6.83, 6.75], [10.3, 4.79, 10.45], [0.62, 1.49, 4.33], [9.13, 8.31, 4.34], [9.63, 2.44, 8.66], [0.76, 6.38, 4.12], [3.5, 5.43, 7.29], [9.27, 2.29, 0.64], [3.77, 5.91, 10.15], [5.82, 1.88, 5.05], [10.22, 3.98, 5.71]]}}, "density": {"method": "The volume that VASP's r²SCAN gave after the learned potential's quench.", "known_error": "Against 31 measured amorphous metals it was 3% high on average, and its root-mean-square error in a change was 9%.", "g_per_cm3": 14.6}, "resistivity": {"method": "Calculated by the Kubo–Greenwood formula, in r²SCAN without spin, by our plane-wave PAW DFT code, at 500 eV on a shifted 3×3×3 mesh. The formula's delta function is broadened to a half-width of 0.1 eV at 1/e of its height. The conductivity is averaged over the axes. The structure is VASP's relaxed one, with no thermal motion, so the temperature enters only by the Fermi function. Spin–orbit coupling, localisation beyond the cell, and a real sample's impurities, voids and surfaces are left out.", "known_error": "It narrowly missed our bar on 93 measured amorphous metals with under 40% of Mn, Fe and Co. It was about 10% low on average, and the root-mean-square error of the logarithm was 26% (32% among films), against 53% for one constant. By a split made afterwards, the 71 that are based on transition metals give 21% against 28%, with 83% of clearly different pairs in the right order, where our bar is 85%. All ten that measure over 300 µΩ cm came out at 0.4 to 0.7 of that. Only one of the 93 held nitrogen, and none was a boride or phosphide of an early transition metal.", "at_300_k_microohm_cm": 171.0, "at_other_broadenings_microohm_cm": {"0.05 eV": 168.0, "0.2 eV": 170.0, "0.4 eV": 167.0}, "notes_on_the_results": {"cautions": ["Among the checked alloys that were calculated at 100 to 200 µΩ cm, one constant did as well as this method (22%), so a small difference from another such alloy may not be real."]}}, "density_of_states": {"method": "Our sums over the same levels, in r²SCAN without spin, by our plane-wave PAW DFT code, each broadened by exp(−x²/s²) with s = 0.15 eV, and counting both spins.", "known_error": "It wasn't checked against measurements. A measured Sommerfeld coefficient is larger than the bare one, by the electrons' coupling to vibrations and spins.", "at_the_fermi_level_per_ev_and_atom": 0.39}, "run_times": ["r²SCAN ground state and Kubo–Greenwood sums in our DFT code (100 atoms): 110 s on 16 vCPUs (AMD EPYC)."]}